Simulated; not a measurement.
{"formula": "Mg30ZnFeO32", "space_group": "P4/mmm", "property": "magnetic ground state among collinear orders", "method": {"name": "r²SCAN+U (U = 2.5 eV on Fe)", "program": "dft", "known_error": "On oxides and halides with a U in our tests, it told rightly whether a magnet has a net moment or is an antiferromagnet in 158 of 184, missed measured ordered moments by 0.3 μB on average, and gave an order to 10 of 11 that really have none. Its competing phases and elements may have used any of our builds. Put on one zero, their energies agreed within 0.13 meV per atom in nine of ten, but about one magnetic run in fifty ended in another state."}, "notes": ["The moments are spins alone, and a site's is that within a sphere whose radius is about 0.4 of its atom's shortest bond.", "A label such as O2 counts that element's sites, in the structure's order.", "In our tests on oxides, the gap in r²SCAN with a U missed measured ones by 0.5 eV on average, and was about as often too wide as too narrow."], "caution": "Some of these results are doubtful; see the notes after them.", "values": {"magnetic_order": "ferromagnetic", "kind_of_order_is_decided_in_this_method": false, "net_moment_μB_per_formula_unit": 4.0, "magnetisation_T": 0.078, "site_moments_μB": {"Fe": 3.46, "O2": 0.04, "O7": 0.04}}, "structure": {"cell": {"a": 8.419, "c": 8.431}, "sites": [["Mg", "1a", 0, 0, 0], ["Mg", "1c", 0.5, 0.5, 0], ["Mg", "2e", 0, 0.5, 0.5], ["Mg", "2f", 0, 0.5, 0], ["Mg", "4j", 0.25, 0.25, 0], ["Mg", "4k", 0.2493, 0.2493, 0.5], ["Mg", "8s", 0.25, 0, 0.25], ["Mg", "8t", 0.25, 0.5, 0.2495], ["Zn", "1b", 0, 0, 0.5], ["Fe", "1d", 0.5, 0.5, 0.5], ["O", "2g", 0, 0, 0.2471], ["O", "2h", 0.5, 0.5, 0.2434], ["O", "4i", 0, 0.5, 0.2497], ["O", "4l", 0.25, 0, 0], ["O", "4m", 0.2525, 0, 0.5], ["O", "4n", 0.2491, 0.5, 0], ["O", "4o", 0.2466, 0.5, 0.5], ["O", "8r", 0.25, 0.25, 0.2505]], "relaxed_in": "r²SCAN+U (U = 2.5 eV on Fe)", "starting_structure": "a calculated one from the Materials Project"}, "ground_state": {"method": "r²SCAN+U", "program": "dft", "energy_above_hull_meV_per_atom": 5}, "notes_on_the_results": {"notes": ["The lowest calculated mixture of competing phases rests on the fitted energy of Fe, with which that metal's compounds are usually off by 0.1 eV for each of its atoms, and seldom by over 0.3. Alloys and other metal-rich compounds of Fe are left out in r²SCAN+U, and one of them might lower the mixture.", "The magnetic order is undecided, since the lowest states are too close to rank with confidence. One of them has opposed spins and no net moment, and the values are for another. The spins lie 8.4 Å or more apart and hardly couple, so they would be paramagnetic at all but the lowest temperatures.", "This is the lowest state found from seven collinear starts. With the full k-points, and relaxed only where that promised a gain, the best other state, in which the share of Fe–Fe pairs that are opposed is 1/3 at 8.42 Å, lies within 0.1 meV per Fe of it.", "The electrons with a U may settle in several states, and this is the lowest that a search found in this cell. The orbitals with a U have less symmetry than the starting structure, and the atoms were free to follow. A run that starts from free atoms' orbitals, with high parallel spins, ends instead in a metal. That lies 13 meV per atom above the lowest state that a search of the orbitals finds, with both on a starting guess that a learned potential had relaxed and DFT hadn't."]}}